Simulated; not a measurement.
{"formula": "LaMgSi3", "space_group": "Cmcm", "property": "optical response and colour of a metal", "method": {"name": "r²SCAN", "program": "dft", "known_error": "In our tests on 21 metals, its reflectance near 633 nm missed the measured one by 4 percentage points in the median, but by 19 to 28 in copper, TiN and AuAl₂, and in an earlier test by 38 in VN."}, "notes": ["The spectrum is that of independent particles, without local fields or spin–orbit coupling. The free electrons' damping isn't calculated, but taken as 0.1 eV. The transitions between bands are smeared by 0.1 eV, and their lifetimes, which would smooth peaks and dips, are left out.", "A reflectance is a flat surface's at normal incidence, and the colour is that of its mirror reflection in daylight. They and ε are means over polarisations. The film is free-standing and has that mean ε, and the sunlight is AM1.5G. The sphere is far smaller than the wavelength, and a value for a range is a mean over photon energy. The dip is the lowest clear local minimum from 390 to 750 nm, and its place is only rough.", "r²SCAN misplaces the f levels of La, so the transitions from or to them are unreliable.", "The lowest plasmon is taken as the first energy at which ε₁ rises through zero with an ε₂ under 2, or under 5 if that zero is sharp. The strongest peak of energy loss can lie far higher. Over 8 eV ε₁ often grazes zero, so the plasmon can be many eV wide, and another zero could have counted. Its energy hasn't been tested against measurement."], "values": {"unscreened_plasma_energy_of_free_electrons_eV": 3.76, "least_unscreened_plasma_energy_over_polarisations_eV": 3.12, "polarisation_of_plasmon_and_onset": "along c", "lowest_plasmon_eV": 14.5, "interband_onset_eV": null, "reflectance_percent": {"450 nm": 46, "550 nm": 49, "633 nm": 55, "650 nm": 57}, "permittivity_at_633_nm": {"ε1": -4.0, "ε2": 15}, "dip_in_reflectance": {"wavelength_nm": 480, "reflectance_percent": 45}, "interband_ε2": {"0.5 eV": 83, "0.75 eV": 51, "1 eV": 37, "1.25 eV": 35, "1.5 eV": 27, "2 eV": 15, "3 eV": 16, "5 eV": 8.5}, "plasmonic_quality_−ε1/ε2_at_633_nm": 0.26, "colour_CIELAB": {"L*": 76, "a*": 3, "b*": 4, "C*": 5}, "sunlight_absorbed_by_an_opaque_piece_percent": 40, "daylight_through_a_10_nm_film_percent": 30, "width_of_hyperbolic_range_eV": 0.0, "absorption_of_a_small_sphere_in_water_um2_per_um3": {"400 to 700 nm": 15, "700 to 1350 nm": 5.1}, "mean_interband_ε2_from_800_to_2500_nm": 43}, "structure": {"cell": {"a": 4.367, "b": 23.943, "c": 3.94}, "sites": [["La", "4c", 0, 0.0761, 0.25], ["Mg", "4c", 0, 0.7961, 0.25], ["Si", "4c", 0, 0.3728, 0.25], ["Si", "4c", 0, 0.4739, 0.25], ["Si", "4c", 0, 0.6844, 0.25]], "relaxed_in": "r²SCAN", "starting_structure": "a calculated one from the Alexandria database"}, "ground_state": {"method": "r²SCAN", "program": "dft", "energy_above_hull_meV_per_atom": 101, "magnetic_order": "none"}, "notes_on_the_results": {"notes": ["The free electrons' plasma energy is 3.76 eV (3.4 along a, 3.1 along b and 4.6 along c). The plasmon is given for light polarised along c, where the crystal conducts best. That polarisation's ε₁ first rises through zero at 2.47 eV, but with an ε₂ of 12 that is too damped to count as a plasmon. The lowest zero that is sharp, or has little loss, is the plasmon at 14.50 eV.", "Up to 8 eV, the mean ε₂ of the transitions between bands has a local peak of 18 at 3.4 eV. For light polarised along c, the ε₂ of the transitions between bands is already over 1 at 0.3 eV, the lowest energy that is looked at, so no onset is given. A clear window, in which it stays under 1 just above the plasmon, is looked for only where the plasmon lies under 5 eV.", "At 633 nm, by axis, ε is 1.8 + 14i along a, −7.1 + 19i along b and −6.8 + 13i along c. Depending on the polarisation, it reflects 46% along a, 61% along b and 60% along c, a contrast of 15 points.", "The absorption of a small sphere of it in water has no strong, clear peak between 0.5 and 5 eV, but rises to 59 μm² per μm³ by 5 eV. The sphere's plasmon needs ε₁ near −3.5 and a small ε₂.", "From 1.50 eV to 4.26 eV, ε₁ is negative for one polarisation and positive for another, and that is the widest of several such stretches. But to count as hyperbolic it has to be larger in size than ε₂ in both, and no such range is 0.05 eV wide. Within that stretch it comes nearest at 3.36 eV, where ε is 3.7 + 15i along a, −3.8 + 16i along b and −2.1 + 22i along c."]}, "run_times": {"this_property": ["r²SCAN single point with independent-particle optics (10 atoms, 288 k-points, 144-point k-mesh for the optics, 119 bands, k·p interpolation between the k-points): 90 s on 4 vCPUs (AMD EPYC)."]}}